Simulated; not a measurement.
{"series": "Mo(N(CH3)2)4* + H* → Mo(N(CH3)2)3* + HN(CH3)2*, on the clean faces of conductors", "what_changes": "the face", "about": "These values are gathered from the members' own records, and the series may have further members that aren't given here. A pair of members is compared in the methods that have both. The methods disagree on it if two put it in opposite orders, each by more than any stated margin, and it's otherwise too close to tell if one is within that margin. Signs are counted likewise. A percentage is null where the mean size is within the margin. Agreement between methods doesn't show that they're right.", "quantities": [{"quantity": "the reaction's energy, in eV", "methods_and_checks": ["Plane-wave PAW DFT. rev-vdW-DF2 made the structures and vibrations, from starts that learned potentials proposed, and r²SCAN+rVV10, optB88-vdW and RPBE are single points on those structures. optB88-vdW is close kin to rev-vdW-DF2, so their agreement shows little, and RPBE has no dispersion, so it binds large fragments too weakly. A star marks what is adsorbed. Each fragment is alone in its cell on a clean face, where a film that grows is crowded and rough. Energies are electronic, with no zero-point energy unless they say so. Against 9 binding energies of H, O and small molecules on Ru, Rh and Ir, derived from measurements, the mean absolute error was 0.33 eV (29% of the mean size) in rev-vdW-DF2, 0.49 (43%) in r²SCAN+rVV10, 0.33 (29%) in optB88-vdW and 0.29 (25%) in RPBE. In rev-vdW-DF2, all of them were too strong. RPBE's error is mostly that of NH₃ and two alkanes, which it binds too weakly or not at all. In rev-vdW-DF2, 7 differences between them of over 0.2 eV (0.61 on average) were 25% off, and 100% had the right sign. So rev-vdW-DF2 missed our pass mark (0.2 eV and 25%, with differences under 50% off and 85% right in sign). Trends between faces are barely tested. No measured case had a halogen, a precursor or a large ligand, or was on Mo or a compound. In all 26 whole reactions that were checked against tabulated enthalpies (of metal halides, carbonyls and RuO₄), all four methods put the way from the gaseous precursor to the film too far uphill, by a mean 1.6 to 1.9 eV a molecule (47% to 57% of the mean size). Their spread doesn't show this error, and how it's shared among the steps is unknown."], "members": [{"member": "Mo(110)", "rev-vdW-DF2": -0.8, "r²SCAN+rVV10": -0.75, "optB88-vdW": -0.86, "RPBE": -1.62}, {"member": "Mo(111)", "rev-vdW-DF2": -2.5, "r²SCAN+rVV10": -2.51, "optB88-vdW": -2.48, "RPBE": -3.09}, {"member": "Mo(321)", "rev-vdW-DF2": -1.05, "r²SCAN+rVV10": -1.07, "optB88-vdW": -0.99, "RPBE": -1.29}, {"member": "Mo₃Si(110)", "note": "Mo(N(CH3)2)4* is taken as it lands from the gas, with no full bond from its Mo to the slab. A form with one may be much lower, and may be the one in which it lands on another face. ", "rev-vdW-DF2": -3.42, "r²SCAN+rVV10": -3.42, "optB88-vdW": -3.35, "RPBE": -1.97}, {"member": "Mo₅Si₃(110)", "rev-vdW-DF2": -0.86, "r²SCAN+rVV10": -0.82, "optB88-vdW": -0.63, "RPBE": -0.25}, {"member": "hexagonal MoSi₂(10-11)", "rev-vdW-DF2": -1.23, "r²SCAN+rVV10": -1.36, "optB88-vdW": -1.12, "RPBE": -1.5}, {"member": "tetragonal MoSi₂(110)", "rev-vdW-DF2": -0.89, "r²SCAN+rVV10": -0.86, "optB88-vdW": -0.92, "RPBE": -1.6}, {"member": "tetragonal MoSi₂(112)", "rev-vdW-DF2": -2.04, "r²SCAN+rVV10": -2.24, "optB88-vdW": -1.88, "RPBE": -2.31}, {"member": "β-Mo₂N(001)", "note": "Mo(N(CH3)2)4* has a moment in r²SCAN+rVV10 that differs from rev-vdW-DF2's by over 2 μB, so that energy may include the slab's own magnetism.", "rev-vdW-DF2": -1.44, "r²SCAN+rVV10": -1.07, "optB88-vdW": -1.51, "RPBE": -1.99}]}, {"quantity": "the barrier, as the rise from the reactants to the highest of them, the top and the products, in eV"}]}